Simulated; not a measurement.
{"what": "the Ta 4f and N 1s XPS lines at a defect", "defect": "a vacancy of N", "place": "in the electrode's outer plane at interface 1", "stack": "amorphous Al₂O₃ between TaN(001) electrodes with 4.8 more O per nm²", "series": ["XPS lines: A vacancy of N, in a stack of amorphous Al₂O₃ between TaN(001) electrodes with 4.8 more O per nm², by its depth"], "model": "The clean cell has 327 atoms and an area of 126 Å², with sides of 11.2 and 11.2 Å. It repeats the electrode and the oxide with no vacuum, so it's a shorted capacitor with two interfaces, whose outer planes of metal are 19.5 Å apart. The electrode is 5 atomic planes of stoichiometric rock-salt TaN(001). It has r²SCAN's lattice. The oxide has 6 O atoms beyond its formula for each interface. So thin a glass lies partly in layers along the electrodes. In r²SCAN this glass's bands lie about 0.4 eV higher in its middle than near its faces, which a charged defect feels. The learned potential PET-MAD melted the oxide and cooled it over 19 ps to its bulk's density, with springs that kept the electrode whole and the layers from mixing. r²SCAN took the lowest of 3 such stacks, tried 28 local disturbances on it (none of the last round lowered it by over 0.06 eV), and relaxed its atoms and period. It is one model, and a real interface has many structures. A barrier comes from a straight line through the oxide's inner potentials, extended towards the metal, though in a glass they can bend. ", "method": "XPS binding energies by ΔSCF in VASP 6.6.1, with plane waves to 420 eV and PAW potentials, in the meta-GGA r²SCAN, the meta-GGA LAK and the GGA PBEsol, each self-consistent. A binding energy is the total energy with one core electron taken from one atom, less the ground state's, with the atoms held. The valence electrons relax about the hole. The hole is spherical and has no spin, and the other core electrons are frozen, so there are no multiplets, spin–orbit splittings, satellites or widths. The structures were relaxed beforehand in our DFT code's r²SCAN. The runs have the one k-point (¼, ¼, 0), 0.2 eV of Gaussian smearing and no spin. The electron goes to the Fermi level, so the cell stays neutral. The hole's periodic images are removed by this study's own model of a Gaussian charge between grounded plates, with the oxide's calculated optical permittivity. The metal's electrons screen the hole, partly on its own atom, whose gain is counted in the bands within about 1 eV of the Fermi level. Holes are made only in the metal and within about 5.5 Å of it, since in so small a cell a further one and its images can pull the oxide's conduction band down to the Fermi level. The defect has the lowest form that a search found near its site, from starts that were built by rule or proposed by learned potentials. It's named as it was built, and its bonds show what it became. Only a few of the added and near atoms have a hole. Most near ones were picked for a bond to an added atom or for the largest change of their potential in our DFT code, so they aren't typical. The Fermi level sets its charge. Its own images are removed by that model too, with the static permittivity and a charge that is fitted to the far atoms' levels. The PAW files are Al_GW, N, O and Ta_sv_GW. Where mixing didn't settle, a run went on by direct minimisation, and any error from FEXCP is that first try's.", "known_errors": "Against measurements, this study's HSE06 values (r²SCAN's at metals) were off on average by 0.32 eV (28.4%) in 55 shifts of atoms at interfaces or defects (with the right sign in 50 of the 51 of 0.3 eV or more), 0.33 eV (12.1%) in 16 shifts between layers (with the right sign in 16 of the 16 of 0.3 eV or more) and 0.42 eV (42% of a typical shift of 1 eV) in 38 lines counted from another element's or from a metal's Fermi level. Our marks are 25% with nine right signs in ten for each of the first two groups, and 0.5 eV for the third. By those, the first misses. Without GeO₂'s values, whose miss led us to change Ge's PAW file, the first group was 0.29 eV (26.6%) off, and the first misses. 49 more measured values have no calculated one. A measured peak's assignment to a bonding is itself often inferred, and some were measured on another shell, as Ga's and Ge's 3d. As a test of the frozen core, HSE06's shifts between gas molecules were set against all-electron ΔSCF in PySCF: Ta 4f was, in one shift, 0.02 eV (1%) too small; N 1s was, on average over 5 shifts, 0.07 eV (2%) off. The oxide's binding energies include this model's interface dipole, and are probably too high: against 18 measurements, such stacks' barriers for electrons in our DFT code's HSE06 were 0.8 eV off on average (25%) with oxidised interfaces and 1.3 eV (42%) with stoichiometric ones, mostly too low. In r²SCAN, in two stacks on Ru, a 4 × 4 mesh of k-points lowered the metal's line by 0.12 to 0.13 eV, which can be most of a metal atom's shift, and six of the oxide's by up to 0.06 eV (6% of a shift of 1 eV). In four stacks, twice the area moved eight of the oxide's lines by −0.07 to +0.12 eV. It raised most those whose hole draws part of an electron into the oxide, as happens where the barrier is low. ", "notes": ["In r²SCAN this glass's bands lie about 0.4 eV higher in its middle than near its faces, which a charged defect feels. "], "conventions": "A shift is positive where the binding energy is higher, and counts from a layer's mean line in the clean stack: Ta 4f and N 1s from that of the electrode. A mean line is that of the layer's regular inner atoms, with their mean initial state and the mean screening of up to three of them. In the oxide they are those 3 to 5.5 Å from the metal, which screens them more than it would a thick film, and so unevenly that this zero is uncertain by a few tenths of an eV. A shift's initial-state part is that of the core's Kohn–Sham level in the ground state, and its final-state part is the rest, which comes from how the hole is screened. Each binding energy is calculated as a difference from the same line in a gas, and put on an absolute scale by the measured N 1s at 405.56 eV in NH₃ (as given in Huang, J. Chem. Theory Comput., 20, 7990, 2024). A shift uses no measured value. Bader charges are our DFT code's, in r²SCAN, without the hole. Atoms keep their numbers in the clean stack. A depth counts from the plane that divides two layers, which an interface's own atoms can lie on either side of. Added atoms follow the last. A change is an atom's binding energy with the defect, less its own in the clean stack. Places in Å count from the defect's centre, with z across the layers.", "mean_lines_of_the_clean_stack": [{"line": "Ta 4f", "layer": "electrode", "inner_atoms": 13, "of_which_a_hole_counts_in_the_mean": 1, "shift_eV": "the zero", "Ta 4f binding energy from the Fermi level, less that of gaseous TaF₅ from the vacuum, eV": {"r²SCAN": -11.74, "LAK": -11.65, "PBEsol": -11.28}, "standard_deviation_of_their_initial_state_shifts_in_PBEsol_eV": 0.23}, {"line": "N 1s", "layer": "electrode", "inner_atoms": 13, "of_which_a_hole_counts_in_the_mean": 1, "shift_eV": "the zero", "N 1s binding energy from the Fermi level, eV": {"r²SCAN": 398.15, "LAK": 398.1, "PBEsol": 398.43}, "standard_deviation_of_their_initial_state_shifts_in_PBEsol_eV": 0.1}], "the_same_atoms_in_the_clean_stack": [{"atom": "Ta123", "place": "in the electrode's outer plane at interface 1", "bonds_angstrom": {"O321": 2.035, "N105": 2.177, "N89": 2.188, "N112": 2.197, "N120": 2.21, "N111": 2.327}, "bader_charge": 2.13, "Ta 4f shift, eV": {"r²SCAN": 0.18, "LAK": 0.19, "PBEsol": 0.12}, "parts_of_PBEsol's_shift_eV": {"initial_state": 0.16, "final_state": -0.04}, "Ta 4f binding energy from the Fermi level, less that of gaseous TaF₅ from the vacuum, eV": {"r²SCAN": -11.56, "LAK": -11.46, "PBEsol": -11.16}}, {"atom": "N82", "place": "2.2 Å into the electrode from the electrode's outer plane at interface 1", "bonds_angstrom": {"Ta102": 2.162, "Ta64": 2.165, "Ta116": 2.177, "Ta94": 2.184, "Ta93": 2.225, "Ta86": 2.25}, "bader_charge": -1.85, "N 1s shift, eV": {"r²SCAN": 0.08, "LAK": 0.1, "PBEsol": 0.06}, "parts_of_PBEsol's_shift_eV": {"initial_state": 0.03, "final_state": 0.03}, "N 1s binding energy from the Fermi level, eV": {"r²SCAN": 398.23, "LAK": 398.2, "PBEsol": 398.49}}], "with_the_defect": [{"place": "in the electrode's outer plane at interface 1", "new_bonds_angstrom": {"N83–Ta117": 2.51}, "atoms_with_a_hole": [{"atom": "Ta123", "which": "2.3 Å from the defect's centre", "place": "in the electrode's outer plane at interface 1", "bonds_angstrom": {"O321": 2.032, "N105": 2.146, "N89": 2.171, "N112": 2.251, "N120": 2.269}, "bader_charge": 1.8, "Ta 4f shift, eV": {"r²SCAN": -0.21, "LAK": -0.22, "PBEsol": -0.26}, "parts_of_PBEsol's_shift_eV": {"initial_state": -0.24, "final_state": -0.02}, "Ta 4f binding energy from the Fermi level, less that of gaseous TaF₅ from the vacuum, eV": {"r²SCAN": -11.95, "LAK": -11.87, "PBEsol": -11.54}, "change_eV": {"r²SCAN": -0.4, "LAK": -0.4, "PBEsol": -0.38}, "parts_of_PBEsol's_change_eV": {"initial_state": -0.4, "final_state": 0.02}}, {"atom": "N82", "which": "3.1 Å from the defect's centre", "place": "2.3 Å into the electrode from the electrode's outer plane at interface 1", "bonds_angstrom": {"Ta86": 2.191, "Ta93": 2.224, "Ta102": 2.278, "Ta64": 2.279, "Ta116": 2.283, "Ta94": 2.286}, "bader_charge": -1.84, "N 1s shift, eV": {"r²SCAN": -0.29, "LAK": -0.31, "PBEsol": -0.27}, "parts_of_PBEsol's_shift_eV": {"initial_state": -0.2, "final_state": -0.07}, "N 1s binding energy from the Fermi level, eV": {"r²SCAN": 397.86, "LAK": 397.8, "PBEsol": 398.16}, "change_eV": {"r²SCAN": -0.37, "LAK": -0.4, "PBEsol": -0.33}, "parts_of_PBEsol's_change_eV": {"initial_state": -0.23, "final_state": -0.1}}], "near_atoms_angstrom": {"Ta93": [0.08, 0.05, -1.81], "Ta130": [0.55, -2.1, 0.03], "Ta116": [-0.48, 2.14, 0.17], "Ta129": [2.2, 0.54, 0.2], "Ta123": [-2.25, -0.48, -0.01], "O317": [-0.48, 1.72, 2.03], "O235": [0.53, -1.9, 2.11], "O238": [2.06, 0.49, 2.11], "N89": [-2.05, -0.31, -2.17], "N122": [1.6, 2.6, 0.28], "N82": [-0.45, 2.19, -2.12], "N127": [2.56, -1.7, 0.23], "N103": [0.34, -2.22, -2.12], "N105": [-1.76, -2.57, 0.02], "N112": [-2.6, 1.74, 0.07], "N99": [2.24, 0.48, -2.2], "O321": [-2.52, -0.55, 2.0]}, "PBEsol's initial-state changes of the near atoms' lines, with no hole, eV": {"Ta93 4f": -0.22, "Ta130 4f": -0.24, "Ta116 4f": -0.13, "Ta129 4f": -0.37, "Ta123 4f": -0.4, "O317 1s": 0.36, "O235 1s": 0.13, "O238 1s": 0.1, "N89 1s": -0.13, "N122 1s": 0.2, "N82 1s": -0.23, "N127 1s": -0.01, "N103 1s": -0.17, "N105 1s": 0.0, "N112 1s": -0.24, "N99 1s": 0.1, "O321 1s": -0.18}}], "agreement_of_the_functionals_on_the_changes": {"margin": 0.1, "all methods": {"on_each_atom's_sign": {"agree": 2, "disagree": 0}, "on_each_pair's_order": {"agree": 0, "disagree": 0, "too_close_to_tell": 1}}, "LAK against r²SCAN": {"on_each_atom's_sign": {"agree": 2, "disagree": 0}, "on_each_pair's_order": {"agree": 0, "disagree": 0, "too_close_to_tell": 1}, "mean_difference": -0.015, "mean_absolute_difference_as_percent_of_the_mean_size": 3.9, "mean_absolute_difference_in_changes_between_atoms_as_percent_of_their_mean_size": null}, "PBEsol against r²SCAN": {"on_each_atom's_sign": {"agree": 2, "disagree": 0}, "on_each_pair's_order": {"agree": 0, "disagree": 0, "too_close_to_tell": 1}, "mean_difference": 0.03, "mean_absolute_difference_as_percent_of_the_mean_size": 7.8, "mean_absolute_difference_in_changes_between_atoms_as_percent_of_their_mean_size": null}}, "median minutes for one hole on 32 CPUs, with each functional starting from the last one's orbitals": {"PBEsol": 8.1, "r²SCAN": 13.7, "LAK": 10.1}, "run_times": ["single points of the ground state in VASP, in PBEsol, then r²SCAN, then LAK, 2 runs (326 to 327 atoms): 1,024 to 1,377 s each on 32 vCPUs (AMD EPYC, Intel Xeon).", "single points with a core hole in VASP, in PBEsol, then r²SCAN, then LAK, 6 runs (326 to 327 atoms): 841 to 3,644 s each on 32 vCPUs (AMD EPYC, Intel Xeon)."]}